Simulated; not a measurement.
{"formula": "Sr2CaWO6", "space_group": "I4/m", "property": "point defect", "of": {"defect": "interstitial H"}, "method": {"name": "r²SCAN supercell at one k-point, searched from several starting structures in PBEsol, corrected for its size, and set against HSE06's band edges", "program": "VASP 6.6.1, with our DFT code for the band edges and the permittivity, and pydefect 0.10.1 for the correction"}, "notes": ["Charges from +1 to −1 were calculated, in a supercell of 60 atoms whose images lie 10.0 Å apart. There, at one mean-value k-point, away from Γ, VASP relaxed eleven defect structures with PBEsol, and then, with r²SCAN, the best at each charge that the defect held. A relaxation stops, often at its first step in the second functional, once it is predicted to gain under 4 meV more in the first or 8 meV in the second, and that gain is counted. One that runs out of steps may have up to 50 meV left. The size correction (after Kumagai and Oba) uses a static permittivity of 18 to 32 by axis.", "The band edges are HSE06's, by our DFT code, 4.5 eV apart. Aligned by the mean electrostatic potential, HSE06's valence-band top lies 0.73 eV below r²SCAN's, and its conduction-band bottom 0.40 eV above r²SCAN's, whose gap is 3.40 eV with the supercell's settings. These values leave out spin–orbit coupling, which narrows the ground state's gap by 0.03 eV. Unless it is said below, a deep level stays put while those edges move, so its depth changes by that edge's shift.", "Only its likeliest places were calculated, so a lower one may have been missed. Only the nearest neighbours are listed, so longer bonds may be left out.", "The remaining notes are on the crystal's structure and ground state.", "A real form can lie above another if it is made at high pressure or temperature. DFT can also misrank two forms, as r²SCAN puts rutile above anatase, and hcp Co above bcc.", "In a wide-gap oxide of Ti, V, Nb, Ta, Mo or W, the gap in r²SCAN is typically 0 to 15% below the measured edge of absorption, by our tests."], "caution": "Some of these results are doubtful; see the notes after them.", "values": {"stable_charges": null, "transition_levels": null, "formation_energy_with_fermi_level_at_valence_band_top_eV": null, "formation_energy_with_fermi_level_in_mid_gap_eV": null}, "structure": {"cell": {"a": 5.754, "c": 8.355}, "sites": [["Sr", "4d", 0, 0.5, 0.25], ["Ca", "2a", 0, 0, 0], ["W", "2b", 0, 0, 0.5], ["O", "4e", 0, 0, 0.2694], ["O", "8h", 0.2091, 0.3366, 0]], "relaxed_in": "r²SCAN", "starting_structure": "a calculated one from the Materials Project"}, "ground_state": {"method": "r²SCAN", "program": "our DFT code", "energy_above_hull_meV_per_atom": 17, "magnetic_order": "none"}, "notes_on_the_results": {"notes": ["The defect's levels aren't settled, since at a charge of 0 the whole cell rearranged. Started from the same rearrangement, the perfect supercell falls by 0.44 eV in PBEsol, so at the search's rough settings the crystal itself isn't stable.", "The study goes on without counting those runs of the defect, so none of the numbers below is settled. That leaves no calculated state at a charge of 0, though one there may be stable. It may lie far lower, so any formation energy below may be far too high, and any charge beyond those that were calculated is a guess. Started from the distortion around one of the defect's states, the perfect supercell falls by 0.44 eV in PBEsol, and each state's energy may hold a gain of that kind. As the Fermi level rises through the gap, the defect's charge goes from +1 to −1. (+1/−1) isn't settled: at a charge of 0, a state that holds its electron may be missing. Whatever that state's energy, the charges +1 and −1 cross 3.92 eV above the valence-band top and 0.61 eV below the conduction-band bottom, so the donor level is at least that deep. The charge of −1 may not be stable at all, since the state at a charge of 0 may lie lower.", "At a charge of +1, it has 1 O at 0.99 Å. At a charge of −1, it has 1 W at 1.80 Å, 2 O at 2.09 to 2.14 Å and 2 Sr at 2.37 to 2.46 Å, and one O atom has moved 1.0 Å away from it.", "Formation energy, not settled: 0.22 eV with the Fermi level in mid-gap (−2.05 eV at the valence-band top and 1.26 eV at the conduction-band bottom), under the conditions of growth that favour the defect most, with a chemical potential, counted from the element at 0 K, of −0.71 eV for H, in equilibrium with H₂ gas at 1000 K and 1 bar. Steam and other gaseous compounds are counted only as solids at 0 K, so in a crystal that hydrogen reduces easily the true energy is higher. Where the energy is below zero, the defect would form until it had moved the Fermi level. From H₂ gas at 1000 K and 1 bar, whatever else that would form, H⁺ costs −2.05 eV with the Fermi level at the valence-band top.", "At a charge of +1, 0 and −1 at least one starting structure didn't settle, or rearranged the whole cell, and is left out. Not every starting structure settled in the search for a distortion that traps an electron at a charge of +1, so a lower state at a charge of 0 may have been missed.", "These further numbers aren't settled. With a calculated band mass of 0.98 free-electron masses, a hydrogen-like model would bind the electron at a charge of 0 by roughly 0.019 eV.", "The remaining notes are on the crystal's structure and ground state.", "The crystal lies 17 meV per atom above another structure of this formula, a measured one (COD 2104688) in space group P2_1/c."], "on_the_method": {"known_error": "This sort of defect wasn't checked systematically, but donors' levels deeper than 0.1 eV were 0.4 eV from measured ones on average, and anion vacancies' 0.6 eV; formation energies were 0.5 eV off for Schottky and Frenkel pairs, nearly all in halides, and a like calculation of neutral oxygen vacancies was 0.8 eV off."}}, "run_times": {"this_property": ["Our DFT code, HSE06 single point with band energies (10 atoms, 4×4×4 k-mesh, bands at 3 k-points): 25 s on 16 vCPUs (AMD EPYC).", "Our DFT code, r²SCAN single point with band energies (10 atoms, 5×5×5 k-mesh, bands at 4 k-points): 8 s on 4 vCPUs (AMD EPYC).", "Our DFT code, r²SCAN DFPT Γ-point phonons, permittivity and Born charges with their ground state (10 atoms, 4×4×4 k-mesh, further k-points of its own for the field's response): 13 s on 16 vCPUs (AMD EPYC).", "pydefect, finite-size charge corrections, 13 runs: 2 to 3 s each on 4 vCPUs (Intel Xeon), summing to 27 s.", "Its runs, timed or not, include those on the perfect crystal, and any on an element, but not those behind its hull of competing phases."]}}